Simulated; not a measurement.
{"formula": "Hf2GeSb", "space_group": "R3m", "property": "Bader charges", "method": {"name": "r²SCAN, with Bader's analysis of the density", "program": "our DFT code", "known_error": "In our tests on over 100 crystals, our DFT code's and VASP's mean charges of an element differed by 0.01 e in the median, and by about 0.3 e at most, in perchlorates, where our DFT code's match a calculation with all the electrons."}, "notes": ["Sites are numbered by element in the order of the structure's list, and are given only where an element's atoms differ by 0.05 e or more.", "A Bader charge is not an oxidation state: in a salt it's usually smaller, and in an alloy it also counts how the atoms share the space.", "Our own script averages the atoms' charges, and gives any maximum of the density on a bond between two like atoms of a non-metal or metalloid to those atoms.", "Electrons between the atoms, as in an electride, count as an atom's unless the density has a maximum there.", "The values leave out spin–orbit coupling."], "caution": "The crystal's structure or ground state is in some doubt; see the notes after the results.", "values": {"mean_charges_e": {"Hf": 1.56, "Ge": -1.79, "Sb": -1.33}, "charges_of_unlike_sites_e": {"Hf1": 1.53, "Hf2": 1.59}, "mean_basin_volumes_Å3": {"Hf": 15.6, "Ge": 25.6, "Sb": 31.4}}, "structure": {"cell": {"a": 3.909, "c": 20.014}, "sites": [["Hf", "3a", 0, 0, 0], ["Hf", "3a", 0, 0, 0.1877], ["Ge", "3a", 0, 0, 0.591], ["Sb", "3a", 0, 0, 0.7603]], "relaxed_in": "r²SCAN", "starting_structure": "a calculated one from the Alexandria database"}, "ground_state": {"method": "r²SCAN", "program": "our DFT code", "energy_above_hull_meV_per_atom": 87, "magnetic_order": "none"}, "notes_on_the_results": {"notes": ["The remaining notes are on the crystal's structure and ground state.", "The crystal lies 87 meV per atom above another structure of this formula, one built by analogy with a form of Hf₂SbP, in space group P6_3/mmc."]}, "run_times": {"this_property": ["Our DFT code, r²SCAN single point with Bader charges (4 atoms, 2,916 k-points): 56 s on 4 vCPUs (Intel Xeon)."]}}